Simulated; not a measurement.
{"formula": "Li4FeZrO6", "space_group": "C2", "property": "magnetic ground state among collinear orders", "method": {"name": "r²SCAN+U (U = 2.5 eV on Fe)", "program": "dft", "known_error": "On oxides and halides with a U in our tests, it told rightly whether a magnet has a net moment or is an antiferromagnet in 158 of 184, missed measured ordered moments by 0.3 μB on average, and gave an order to 10 of 11 that really have none. Its competing phases and elements may have used any of our builds. Put on one zero, their energies agreed within 0.13 meV per atom in nine of ten, but about one magnetic run in fifty ended in another state."}, "notes": ["The moments are spins alone, and a site's is that within a sphere whose radius is about 0.4 of its atom's shortest bond.", "A label such as O2 counts that element's sites, in the structure's order.", "In our tests on oxides, the gap in r²SCAN with a U missed measured ones by 0.5 eV on average, and was about as often too wide as too narrow."], "caution": "Some of these results are doubtful; see the notes after them.", "structure": {"cell": {"a": 5.126, "b": 9.128, "c": 5.069, "beta": 107.81}, "sites": [["Li", "2a", 0, 0, 0], ["Li", "2a", 0, 0.3097, 0], ["Li", "2a", 0, 0.6241, 0], ["Li", "2b", 0, 0.1473, 0.5], ["Fe", "2b", 0, 0.4788, 0.5], ["Zr", "2b", 0, 0.8075, 0.5], ["O", "4c", 0.2295, 0.4782, 0.2798], ["O", "4c", 0.2311, 0.6447, 0.7403], ["O", "4c", 0.2414, 0.3325, 0.7402]], "relaxed_in": "r²SCAN+U (U = 2.5 eV on Fe)", "starting_structure": "a calculated one from the Open Quantum Materials Database"}, "values": {"magnetic_order": "antiferromagnetic", "kind_of_order_is_decided_in_this_method": false, "net_moment_μB_per_formula_unit": 0.0, "site_moments_μB": {"Fe": [3.33, -3.33], "O2": [0.08, -0.08], "O3": [0.08, -0.08]}, "list_of_orders": [{"order": "the ground state's order (spins opposed in all of the Fe–Fe pairs at 5.07 Å, none at 5.13 Å and all at 5.23 Å)", "energy_meV_per_magnetic_atom": -0.7}, {"order": "parallel spins", "energy_meV_per_magnetic_atom": 0}, {"order": "spins opposed in none of the Fe–Fe pairs at 5.07 Å, all at 5.13 Å and half at 5.23 Å", "energy_meV_per_magnetic_atom": 1.4}, {"order": "spins opposed in all of the Fe–Fe pairs at 5.07 Å, none at 5.13 Å and none at 5.23 Å", "energy_meV_per_magnetic_atom": 2.4}]}, "ground_state": {"method": "r²SCAN+U", "program": "dft", "energy_above_hull_meV_per_atom": 39}, "notes_on_the_results": {"notes": ["By their coarse meshes of k-points, the list's energies can be several meV off.", "The magnetic order is undecided, since the lowest states are too close to rank with confidence. One of them has a net moment of 4.0 μB per formula unit, and the values are for another. Spins are opposed in all of the Fe–Fe pairs at 5.07 Å and in none at 5.13 Å.", "This is the lowest state found from eight collinear starts. The list's distances and energies, per Fe, are from rougher runs with fewer k-points, on the structure relaxed from parallel spins. With the full k-points, and relaxed only where that promised a gain, this state lies 0.7 meV per Fe below parallel spins. Relaxing this order promised next to no gain, so its structure is the one to which the parallel start relaxed. The gap depends on the order: in r²SCAN+U and on the same k-points, another state, with a net moment of 4.0 μB per formula unit, has a gap that is 0.23 eV narrower. The list leaves out further states, from +2.5 up.", "The electrons with a U may settle in several states, and this is the lowest that a search found in this cell."]}}